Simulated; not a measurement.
{"formula": "CsBaHg4", "space_group": "P6/mmm", "property": "electric field gradients and quadrupole couplings", "method": {"name": "r²SCAN", "program": "dft", "known_error": "These runs use's own PAW data, which differ from the ground state's."}, "notes": ["The gradients are for atoms at rest. Vzz is the tensor's principal value of largest size. A coupling is the size of eQVzz/h, for the isotope's tabulated quadrupole moment Q (Stone, IAEA, INDC(NDS)-0833, 2021).", "Spin–orbit coupling is left out, which can move the gradients at and beside Hg. In our tests it moved some heavy elements' by next to nothing, and Bi's in Bi₂Se₃ by over half.", "We haven't compared a gradient at Hg with measurement, so the known error doesn't cover it."], "caution": "Some of these results are doubtful; see the notes after them.", "structure": {"cell": {"a": 5.245, "c": 9.223}, "sites": [["Cs", "1a", 0, 0, 0], ["Ba", "1b", 0, 0, 0.5], ["Hg", "4h", "1/3", "2/3", 0.2934]], "relaxed_in": "r²SCAN", "starting_structure": "a guess, made by putting other elements into another crystal's structure, and relaxing or resizing it with learned potentials"}, "values": {"sites": {"Cs": {"Vzz_1e21_V_per_m2": -4.1, "asymmetry": 0.0, "isotope": "133Cs", "quadrupole_coupling_size_MHz": 0.34, "highest_NQR_line_MHz": 0.073}, "Ba": {"Vzz_1e21_V_per_m2": null}, "Hg": {"Vzz_1e21_V_per_m2": 24.4, "asymmetry": 0.0, "Vzz_axis": "along c", "isotope": "201Hg", "quadrupole_coupling_size_MHz": 229, "highest_NQR_line_MHz": 114}}}, "ground_state": {"method": "r²SCAN", "program": "dft", "energy_above_hull_meV_per_atom": 8, "magnetic_order": "none"}, "notes_on_the_results": {"notes": ["In 10²¹ V/m², Vzz comes out as −1.11 (asymmetry 0.00) at Ba. That isn't given as a value, since it changes much with the k-points.", "At Cs, a coarser mesh of k-points may change the gradient by up to a quarter, or by 0.04 × 10²¹ V/m² where it is small."]}, "run_times": {"this_property": ["r²SCAN single point with electric field gradients (6 atoms, 2,304 k-points): 53 s on 4 vCPUs (Intel Xeon).", "r²SCAN single point with electric field gradients on a coarser k-mesh as a check (6 atoms, 1,008 k-points): 31 s on 4 vCPUs (Intel Xeon).", "Together these used 5.6 vCPU-minutes."]}}